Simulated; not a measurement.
{"formula": "RbCo2ScBr8", "space_group": "C2/m", "property": "altermagnetism and spin splitting", "method": {"name": "r²SCAN+U+rVV10 (U = 2.3 eV on Co)", "program": "dft", "known_error": "Its classing of a given order agreed with a second analysis for all 137 antiferromagnets in our tests, so it is as sure as the calculated order and structure."}, "notes": ["These values belong to the calculated collinear order, which may well not be the real one, and another order would have others.", "The remaining notes are on the crystal's structure and ground state.", "In our tests on five chlorides and bromides, the gap in r²SCAN with a U was up to 1.5 eV too narrow.", "r²SCAN+U+rVV10 can choose the wrong magnetic order, or give one to a crystal that really has none."], "structure": {"cell": {"a": 10.798, "b": 7.448, "c": 9.55, "beta": 99.3}, "sites": [["Rb", "2a", 0, 0, 0], ["Co", "4i", 0.3891, 0, 0.7104], ["Sc", "2c", 0, 0, 0.5], ["Br", "4i", 0.2411, 0, 0.489], ["Br", "4i", 0.3167, 0, 0.9293], ["Br", "8j", 0.0352, 0.2479, 0.7034]], "relaxed_in": "r²SCAN+U+rVV10 (U = 2.3 eV on Co)", "starting_structure": "a calculated one from the Alexandria database"}, "values": {"is_altermagnet": false, "largest_spin_moment_within_a_sphere_μB": 2.59}, "ground_state": {"method": "r²SCAN+U+rVV10", "program": "dft", "energy_above_hull_meV_per_atom": 79, "magnetic_order": "antiferromagnetic"}, "notes_on_the_results": {"notes": ["In the calculated order, spins are opposed in all of the Co–Co pairs at 5.00 Å and in all at 5.66 Å. The real crystal's pattern can be another.", "It isn't an altermagnet, since an inversion takes one spin's atoms to the other's, which makes the two spins' bands the same at every k-point. None of the orders that were searched is one."]}}